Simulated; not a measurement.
{"formula": "Ba4Zn3", "space_group": "R-3m", "property": "electric field gradients and quadrupole couplings", "method": {"name": "r²SCAN", "program": "dft", "known_error": "In our tests on 74 crystals, none a known magnet or with a U, 83 quadrupole couplings lay typically 10% from the measured ones, but small ones can be far off, and in four salts with nearly degenerate d orbitals Fe's Mössbauer splittings were mostly 1.6 to 3 times too large."}, "notes": ["The gradients are for atoms at rest. Vzz is the tensor's principal value of largest size. A coupling is the size of eQVzz/h, for the isotope's tabulated quadrupole moment Q (Stone, IAEA, INDC(NDS)-0833, 2021). A site's number counts its element's sites in the structure's order.", "The gradients are those of the magnetic state, whose order, uneven filling of the orbitals or slight distortion can give a site a gradient or an asymmetry that the structure's symmetry forbids. Where it makes a site's atoms differ, the largest is given. An NQR line leaves out the hyperfine field of that order, which would split it."], "caution": "Some of these results are doubtful; see the notes after them.", "values": {"sites": {"Ba1": {"Vzz_1e21_V_per_m2": -3.38, "asymmetry": 0.0, "isotope": "137Ba", "quadrupole_coupling_size_MHz": 19.3, "highest_NQR_line_MHz": 9.63}, "Ba2": {"Vzz_1e21_V_per_m2": 4.35, "asymmetry": 0.0, "isotope": "137Ba", "quadrupole_coupling_size_MHz": 24.8, "highest_NQR_line_MHz": 12.4}, "Zn1": {"Vzz_1e21_V_per_m2": 0.48, "asymmetry": 0.0, "Vzz_axis": "along c (towards a neighbouring Ba)", "isotope": "67Zn", "quadrupole_coupling_size_MHz": 1.41, "highest_NQR_line_MHz": 0.424}, "Zn2": {"Vzz_1e21_V_per_m2": 0.45, "asymmetry": 0.0, "Vzz_axis": "along c (towards a neighbouring Ba)", "isotope": "67Zn", "quadrupole_coupling_size_MHz": 1.33, "highest_NQR_line_MHz": 0.4}}}, "structure": {"cell": {"a": 5.782, "c": 28.247}, "sites": [["Ba", "6c", 0, 0, 0.1228], ["Ba", "6c", 0, 0, 0.3729], ["Zn", "3a", 0, 0, 0], ["Zn", "6c", 0, 0, 0.2506]], "relaxed_in": "r²SCAN", "starting_structure": "a calculated one from the Alexandria database"}, "ground_state": {"method": "r²SCAN", "program": "dft", "energy_above_hull_meV_per_atom": 57, "magnetic_order": "ferromagnetic", "kind_of_order_is_decided_in_this_method": false}, "notes_on_the_results": {"notes": ["At Ba1 and Ba2, a coarser mesh of k-points may change the gradient by up to a quarter, or by 0.04 × 10²¹ V/m² where it is small.", "The remaining notes are on the crystal's structure and ground state.", "The magnetic order is undecided, since the lowest states are too close to rank with confidence. DFT often gives a metal weak moments that the real one lacks, so this one's may not be real."]}, "run_times": {"this_property": ["r²SCAN single point with electric field gradients, 2 runs (7 atoms, spin-polarised): 43 s (864 k-points) and 45 s (1,372 k-points) on 16 vCPUs (AMD EPYC)."]}}